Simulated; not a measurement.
{"material": "amorphous Ge₀.₈Mg₀.₂O₁.₈ on GaN", "family": "amorphous insulators on GaN and silicon carbide", "design": {"channel": "GaN", "host": "Ge", "guest": "Mg", "share": 0.2, "nitrogen": 0}, "what": "one cell of amorphous Ge₀.₈Mg₀.₂O₁.₈", "formula": "Mg8Ge32O72", "method": "Quenched from the melt with the learned potential PET-MAD, which also gave the vibrations, and relaxed with its cell in r²SCAN (our DFT code). The gap with vibrations is from one snapshot, so its difference from the gap at rest is noisy. A gap is at Γ. It passes over one filled level for every 20 anions, and up to as many empty ones that are spread over fewer than ten atoms. The optical permittivity is from r²SCAN in VASP.", "check_against_measurements": {"summary": "Barriers for holes were compared with 18 photoemission values from three groups, mostly of simple oxides on GaN. A change of insulator within one group's values was 0.63 eV off, against 1.03 eV for predicting no change, but among the metal oxides alone it was hardly better than predicting no change. Barriers for electrons failed the same check (1.6 eV off, no better than no change), and oxynitrides, the interface's own dipole and the other properties are unchecked.", "properties": {"barrier for holes": {"bar": "missed, with an error in a change of 0.63 eV, where 0.5 was allowed and predicting no change gives 1.03", "least_change_taken_as_resolved": "0.65 eV"}}, "failed": {"barrier for electrons": "an error in a change of 1.63 eV, against a bar of 0.50 and 1.60 for predicting no change"}}, "known_limit": "Against 12 measured cases on GaN and SiC, ten of this method's conduction edges were within about 0.8 eV, as often high as low. MgO's was about 3 eV too low, and that of an oxide of Al and Ti 1.5 eV too high. So a change in the barrier for electrons between insulators was no better than predicting none.", "caveats": ["By our own rule, a cell is partly crystallised if its cations' strongest Bragg peak is over half a perfect crystal's. Glassy ones have 0.15 to 0.4 of it, and some lie between.", "The hybrid's gaps of these glasses can miss those of real films by about 2 eV either way. Silica's is 9.9 eV against a measured 8.9 (Afanas'ev and Stesmans, 2000), and MgO's barriers on GaN are 2.3 eV for holes and 0.1 for electrons, against a measured 1.2 and 2.8 (Supardan and colleagues, 2019)."], "quench_ps": 13.8, "partly_crystallised": false, "density_g_cm3": 3.405, "optical_permittivity_zz": 2.514, "gap_ev": {"r2scan": 3.248, "hse06": 4.387, "dielectric_dependent_pbe0": 6.66, "dielectric_dependent_pbe0_with_vibrations": 6.542}, "cations": {"Ge": {"anions_around": 4.188, "median_bond_angstrom": 1.762}, "Mg": {"anions_around": 4.625, "median_bond_angstrom": 2.049}}, "largest_force_left_ev_angstrom": 0.031, "structure_from_learned_potential": {"lattice_angstrom": [[12.188, 0.0, 0.0], [0.0, 12.188, 0.0], [0.0, 0.0, 12.188]], "sites_fractional": [["O", 0.5349, 0.7569, 0.9268], ["O", 0.1713, 0.98, 0.0982], ["O", 0.738, 0.8834, 0.8979], ["Ge", 0.4472, 0.7275, 0.8143], ["O", 0.3088, 0.0064, 0.7882], ["Mg", 0.4807, 0.4193, 0.5367], ["Ge", 0.0507, 0.6265, 0.0912], ["O", 0.8123, 0.7732, 0.0919], ["Mg", 0.8525, 0.9958, 0.9405], ["O", 0.2259, 0.1865, 0.1791], ["O", 0.9292, 0.6236, 0.0105], ["O", 0.9421, 0.5109, 0.7237], ["O", 0.9197, 0.0769, 0.8226], ["O", 0.6905, 0.2018, 0.6666], ["O", 0.2446, 0.6613, 0.6246], ["Ge", 0.9434, 0.1808, 0.251], ["Ge", 0.9727, 0.9602, 0.7658], ["Mg", 0.9052, 0.5533, 0.3385], ["O", 0.3286, 0.4195, 0.9889], ["Ge", 0.2819, 0.1005, 0.2815], ["O", 0.6346, 0.9693, 0.6509], ["Ge", 0.2467, 0.3922, 0.5878], ["Ge", 0.1906, 0.4618, 0.9766], ["Ge", 0.0457, 0.2556, 0.4768], ["O", 0.6489, 0.3963, 0.2703], ["O", 0.3484, 0.8264, 0.0672], ["O", 0.9564, 0.8664, 0.8741], ["O", 0.177, 0.0261, 0.3429], ["Ge", 0.7449, 0.8928, 0.1403], ["O", 0.1205, 0.4908, 0.6114], ["O", 0.1042, 0.9642, 0.6989], ["O", 0.4897, 0.1507, 0.7549], ["Ge", 0.3156, 0.9641, 0.09], ["O", 0.816, 0.2418, 0.2436], ["O", 0.0384, 0.8889, 0.4518], ["O", 0.0219, 0.2701, 0.3362], ["Mg", 0.604, 0.8266, 0.6058], ["O", 0.6308, 0.757, 0.447], ["Ge", 0.6623, 0.339, 0.6413], ["O", 0.6038, 0.8775, 0.0874], ["O", 0.8041, 0.0075, 0.0903], ["Ge", 0.8026, 0.5271, 0.7649], ["O", 0.2027, 0.5887, 0.9071], ["O", 0.8583, 0.4799, 0.1939], ["O", 0.2757, 0.0677, 0.5674], ["Ge", 0.5346, 0.6672, 0.379], ["Ge", 0.7545, 0.7737, 0.3656], ["Ge", 0.2718, 0.7155, 0.9889], ["Ge", 0.3745, 0.1576, 0.5154], ["O", 0.844, 0.7717, 0.476], ["O", 0.3744, 0.0614, 0.0044], ["O", 0.81, 0.4631, 0.428], ["Ge", 0.0507, 0.0216, 0.4066], ["O", 0.3437, 0.2238, 0.8679], ["Ge", 0.4267, 0.5194, 0.9587], ["Ge", 0.8323, 0.6306, 0.137], ["O", 0.4927, 0.7536, 0.6871], ["O", 0.7757, 0.66, 0.7934], ["O", 0.5094, 0.1166, 0.5322], ["O", 0.3109, 0.7638, 0.8558], ["O", 0.1512, 0.7278, 0.0669], ["O", 0.5382, 0.3912, 0.6897], ["O", 0.002, 0.1647, 0.1214], ["O", 0.3854, 0.6302, 0.0436], ["Ge", 0.9508, 0.8331, 0.5506], ["Ge", 0.9652, 0.4608, 0.5926], ["O", 0.4163, 0.7079, 0.452], ["O", 0.8939, 0.9154, 0.6486], ["O", 0.9532, 0.323, 0.5635], ["O", 0.3711, 0.2911, 0.5764], ["O", 0.76, 0.4444, 0.6488], ["Mg", 0.8474, 0.7526, 0.9083], ["O", 0.7771, 0.6549, 0.2876], ["Ge", 0.1034, 0.6309, 0.547], ["O", 0.1413, 0.1385, 0.9485], ["Mg", 0.4169, 0.303, 0.7451], ["O", 0.9822, 0.5607, 0.4857], ["O", 0.4211, 0.5793, 0.8241], ["Mg", 0.4939, 0.7485, 0.1049], ["O", 0.0306, 0.7319, 0.6154], ["O", 0.7223, 0.3443, 0.0611], ["O", 0.2889, 0.4141, 0.7229], ["O", 0.621, 0.3418, 0.4972], ["Ge", 0.5866, 0.0981, 0.6559], ["O", 0.7364, 0.8892, 0.2855], ["O", 0.9748, 0.6479, 0.2126], ["Ge", 0.768, 0.3668, 0.1935], ["O", 0.3659, 0.0006, 0.221], ["Ge", 0.3089, 0.6317, 0.4983], ["O", 0.1321, 0.3585, 0.898], ["O", 0.1765, 0.3113, 0.4935], ["O", 0.1844, 0.6446, 0.4262], ["O", 0.7598, 0.4376, 0.8685], ["O", 0.1701, 0.1947, 0.728], ["Ge", 0.2106, 0.0572, 0.6968], ["Ge", 0.6766, 0.4386, 0.4038], ["Ge", 0.605, 0.8876, 0.9383], ["Ge", 0.1993, 0.2357, 0.8636], ["O", 0.5488, 0.453, 0.9679], ["Ge", 0.1337, 0.1193, 0.0886], ["O", 0.5254, 0.9831, 0.872], ["O", 0.7104, 0.5863, 0.0613], ["O", 0.3548, 0.1786, 0.3752], ["O", 0.5288, 0.6864, 0.2437], ["O", 0.1166, 0.4958, 0.0937], ["Mg", 0.2627, 0.5723, 0.7586], ["Ge", 0.6904, 0.4639, 0.9898], ["O", 0.0426, 0.1179, 0.5143], ["O", 0.337, 0.4882, 0.5095], ["Ge", 0.4101, 0.0769, 0.863], ["O", 0.5638, 0.534, 0.4346], ["O", 0.9428, 0.0528, 0.3163]]}, "structure_after_r2scan": {"lattice_angstrom": [[12.337, 0.02, 0.004], [0.02, 12.008, -0.02], [0.004, -0.02, 12.081]], "sites_fractional": [["O", 0.546, 0.7495, 0.9341], ["O", 0.1759, 0.9778, 0.0914], ["O", 0.7357, 0.8924, 0.8974], ["Ge", 0.461, 0.7155, 0.8213], ["O", 0.3028, 0.0067, 0.7887], ["Mg", 0.4765, 0.4137, 0.526], ["Ge", 0.0521, 0.6348, 0.0919], ["O", 0.8102, 0.7791, 0.0914], ["Mg", 0.852, 0.005, 0.9425], ["O", 0.2229, 0.1876, 0.1775], ["O", 0.9329, 0.6312, 0.0091], ["O", 0.9315, 0.5055, 0.7235], ["O", 0.9171, 0.0862, 0.8206], ["O", 0.6852, 0.2025, 0.665], ["O", 0.2456, 0.6611, 0.6245], ["Ge", 0.9437, 0.1742, 0.25], ["Ge", 0.9692, 0.9667, 0.7654], ["Mg", 0.9064, 0.5573, 0.3384], ["O", 0.3254, 0.4148, 0.0026], ["Ge", 0.2786, 0.1005, 0.2807], ["O", 0.6348, 0.9665, 0.6524], ["Ge", 0.2454, 0.3923, 0.5889], ["Ge", 0.1911, 0.4621, 0.9829], ["Ge", 0.0467, 0.2535, 0.476], ["O", 0.6552, 0.398, 0.2635], ["O", 0.354, 0.8285, 0.0613], ["O", 0.9521, 0.8736, 0.8757], ["O", 0.1744, 0.0227, 0.3385], ["Ge", 0.7432, 0.8996, 0.1423], ["O", 0.1183, 0.4902, 0.6142], ["O", 0.1002, 0.9632, 0.6998], ["O", 0.4909, 0.1496, 0.7591], ["Ge", 0.3187, 0.9668, 0.0872], ["O", 0.82, 0.2408, 0.2443], ["O", 0.0402, 0.8822, 0.4526], ["O", 0.025, 0.2638, 0.3335], ["Mg", 0.6128, 0.8178, 0.6135], ["O", 0.6337, 0.7547, 0.4518], ["Ge", 0.6561, 0.3412, 0.6372], ["O", 0.6034, 0.8857, 0.0891], ["O", 0.8031, 0.0162, 0.0945], ["Ge", 0.7925, 0.531, 0.7575], ["O", 0.2095, 0.5885, 0.9112], ["O", 0.8647, 0.4824, 0.192], ["O", 0.2724, 0.0618, 0.5659], ["Ge", 0.5355, 0.6688, 0.3811], ["Ge", 0.7538, 0.775, 0.3664], ["Ge", 0.2768, 0.7139, 0.9902], ["Ge", 0.3706, 0.1532, 0.5163], ["O", 0.8454, 0.7692, 0.4756], ["O", 0.3783, 0.0678, 0.0049], ["O", 0.8089, 0.466, 0.4253], ["Ge", 0.0517, 0.0167, 0.4065], ["O", 0.3396, 0.2254, 0.8634], ["Ge", 0.4276, 0.5109, 0.9742], ["Ge", 0.8355, 0.6349, 0.1356], ["O", 0.5055, 0.7356, 0.6915], ["O", 0.7746, 0.6681, 0.7858], ["O", 0.5041, 0.112, 0.5336], ["O", 0.3229, 0.7516, 0.8528], ["O", 0.1564, 0.7325, 0.0676], ["O", 0.5316, 0.3921, 0.6816], ["O", 0.0016, 0.1559, 0.1194], ["O", 0.3866, 0.629, 0.0523], ["Ge", 0.9505, 0.8309, 0.5522], ["Ge", 0.9686, 0.4614, 0.5928], ["O", 0.4163, 0.7091, 0.4517], ["O", 0.8924, 0.918, 0.6474], ["O", 0.9523, 0.3227, 0.5599], ["O", 0.3665, 0.2882, 0.5776], ["O", 0.7462, 0.453, 0.6401], ["Mg", 0.8451, 0.7581, 0.9063], ["O", 0.7779, 0.6569, 0.285], ["Ge", 0.1057, 0.6313, 0.5482], ["O", 0.1403, 0.1396, 0.9446], ["Mg", 0.4151, 0.3059, 0.7443], ["O", 0.9856, 0.5604, 0.4838], ["O", 0.4324, 0.5658, 0.8364], ["Mg", 0.4973, 0.7507, 0.1058], ["O", 0.0294, 0.7297, 0.6197], ["O", 0.7384, 0.344, 0.0547], ["O", 0.2888, 0.4184, 0.724], ["O", 0.62, 0.338, 0.4904], ["Ge", 0.5842, 0.0963, 0.6557], ["O", 0.7331, 0.8936, 0.2888], ["O", 0.9753, 0.6566, 0.2131], ["Ge", 0.776, 0.3678, 0.191], ["O", 0.3646, 0.0008, 0.2209], ["Ge", 0.3083, 0.6328, 0.4959], ["O", 0.1319, 0.3625, 0.8986], ["O", 0.1749, 0.3114, 0.493], ["O", 0.1842, 0.6463, 0.4252], ["O", 0.734, 0.4434, 0.8568], ["O", 0.1669, 0.1972, 0.7235], ["Ge", 0.2058, 0.0561, 0.6954], ["Ge", 0.6777, 0.4383, 0.4003], ["Ge", 0.6045, 0.8891, 0.9388], ["Ge", 0.1976, 0.2389, 0.8599], ["O", 0.5473, 0.4452, 0.0007], ["Ge", 0.1338, 0.1179, 0.0853], ["O", 0.5086, 0.9638, 0.8671], ["O", 0.7166, 0.5888, 0.058], ["O", 0.3514, 0.1782, 0.3756], ["O", 0.5351, 0.6923, 0.2453], ["O", 0.115, 0.5006, 0.0977], ["Mg", 0.275, 0.58, 0.7638], ["Ge", 0.6887, 0.4637, 0.991], ["O", 0.045, 0.1143, 0.5157], ["O", 0.334, 0.4865, 0.5058], ["Ge", 0.4069, 0.0754, 0.8607], ["O", 0.5624, 0.5318, 0.4305], ["O", 0.9419, 0.046, 0.3184]]}, "run_times": ["r²SCAN and HSE06 on the channel's crystal in our DFT code (4 atoms): 11 s on 16 vCPUs (Intel Xeon).", "melt, quench and vibrations of the glass with PET-MAD, 6 runs (112 atoms): 919 to 2,977 s each on 4 vCPUs (AMD EPYC, Intel Xeon).", "r²SCAN relaxation of the glass in our DFT code, 6 runs (112 atoms): 230 to 579 s each on 16 vCPUs (AMD EPYC, Intel Xeon).", "levels of the glass in our DFT code, once with HSE06 and twice with dielectric-dependent PBE0, 6 runs (112 atoms): 541 to 1,096 s each on 16 vCPUs (Intel Xeon).", "melt and quench of the insulator on the channel with PET-MAD, 10 runs (303 atoms): 1,066 to 5,552 s each on 16 vCPUs (AMD EPYC, Intel Xeon).", "r²SCAN relaxation of the stack in our DFT code, 10 runs (393 atoms): 546 to 1,120 s each on 16 vCPUs (Intel Xeon)."]}